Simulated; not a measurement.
{"formula": "Li5Hf2F13", "space_group": "C2/m", "property": "band gap", "method": {"name": "HSE06, without phonons or spin–orbit coupling, but for the values that name the coupling", "program": "dft"}, "notes": ["The change that spin–orbit coupling makes to the gap is from HSE06 made self-consistent with it.", "Coordinates of k are in the reciprocal axes of the conventional cell."], "structure": {"cell": {"a": 11.243, "b": 5.188, "c": 7.936, "beta": 102.3}, "sites": [["Li", "2a", 0, 0, 0], ["Li", "4i", 0.1717, 0, 0.3961], ["Li", "4i", 0.3009, 0, 0.8217], ["Hf", "4i", 0.4207, 0, 0.2407], ["F", "2d", 0, 0.5, 0.5], ["F", "8j", 0.0643, 0.2515, 0.2642], ["F", "8j", 0.1277, 0.263, 0.9655], ["F", "8j", 0.1959, 0.2561, 0.6666]], "relaxed_in": "r²SCAN", "starting_structure": "a guess, made by putting other elements into another crystal's structure, and relaxing or resizing it with learned potentials"}, "values": {"band_gap_eV": 9.32, "gap_type": "direct", "valence_top_at": "zone-boundary point k = (1, 0, 0)", "conduction_bottom_at": "zone-boundary point k = (1, 0, 0)", "least_direct_gap_eV": 9.32, "band_gap_with_spin_orbit_eV": 9.3, "least_direct_gap_with_spin_orbit_eV": 9.3}, "ground_state": {"method": "r²SCAN", "program": "dft", "energy_above_hull_meV_per_atom": 69, "band_gap_eV": 7.72, "band_gap_with_spin_orbit_eV": 7.69, "magnetic_order": "none"}, "notes_on_the_results": {"notes": ["The valence bands are as high at a point near k = (0.72, 0, −0.44), to within 0.01 eV."], "on_the_method": {"known_error": "In our tests on 19 halides to which it gave over 6 eV, HSE06 was 2 eV narrower than the measured gap on average."}}, "run_times": {"this_property": ["HSE06 single point with band energies, 2 runs (20 atoms, 30 k-points): 37 s (bands at 2 k-points) and 38 s (bands at 7 k-points) on 16 vCPUs (Intel Xeon).", "HSE06+SOC single point with band energies (20 atoms, 30 k-points, bands at 2 k-points): 87 s on 32 vCPUs (Intel Xeon).", "Together these used 66 vCPU-minutes."]}}